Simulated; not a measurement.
{"property": "adsorption energy", "adsorbate": "SiCl4", "adsorbate_name": "silicon tetrachloride", "adsorbate_formula": "Cl4Si", "surface": "α-cristobalite SiO₂(101) with 4.9 single silanols per nm²", "series": ["Adsorption of the chlorosilanes on α-cristobalite SiO₂(101) with 4.9 single silanols per nm², changing the number of Cl", "Adsorption of the methylchlorosilanes on α-cristobalite SiO₂(101) with 4.9 single silanols per nm², changing the number of Cl", "Adsorption of SiClx on α-cristobalite SiO₂(101) with 4.9 single silanols per nm², changing the number of Cl", "Adsorption of the compounds SiX4 on α-cristobalite SiO₂(101) with 4.9 single silanols per nm², changing the ligands", "Adsorption of the compounds MCl4 on α-cristobalite SiO₂(101) with 4.9 single silanols per nm², changing the central atom M", "Adsorption of SiCl4 on hydroxylated crystalline oxides, changing the oxide", "Adsorption of SiCl4 on hydroxylated SiO₂, changing its form and face", "Adsorption of SiCl4 on the metals, nitrides and oxides that meet in selective deposition, changing the surface", "Adsorption of SiCl4 on α-cristobalite SiO₂(101), changing how the surface is ended"], "definition": "The energy of the slab with one adsorbate, less those of the relaxed clean slab and the free adsorbate, so that a negative one means binding. It has no zero-point, thermal or spin–orbit term.", "method": "Plane-wave PAW DFT, with a dipole correction and Gaussian smearing of 0.01 eV, extrapolated to none. r²SCAN+rVV10 relaxed the slabs at a cutoff of 570 eV with the Γ point. rev-vdW-DF2, RPBE-D3, HSE06-D3 and ωB97M-V are self-consistent single points on those structures, at 510 eV (570 for ωB97M-V). D3 is the dftd3 library's, with zero damping for RPBE and Becke–Johnson damping for HSE06. The free adsorbate is in a box, at Γ. The DFT code's cutoffs are the middle of a smooth edge, and its single points have its search for lower electronic states. The slab's runs have no spin, and that with the adsorbate was tested for a magnetic state.", "slab": "The slab was cut from the bulk crystal, with two sheets of tetrahedra. Its lowest layers are held at the bulk's places, and their cut bonds are capped with H. Its top was annealed with the learned potential PET-MAD-S 1.6, and r²SCAN+rVV10 then chose among several forms. Its cell has 64 O, 32 Si and 16 H, and one adsorbate on one side, which is 0.61 per nm².", "search": "The learned potential PET-MAD with D3 and another learned potential proposed poses from 208 starts and 72 further moves. DFT took a few steps in 10 trials, and went on to relax 4. The search was for the whole molecule, and didn't look for its reactions, whose products may lie much lower. Starts were put in contact, so a barrier may lie between the gas and a structure here.", "known_errors": "Against 14 measured energies of small molecules on hydroxylated silica, r²SCAN+rVV10 failed our check. It missed them by 0.51 eV on average (95% of their mean), mostly binding too strongly, and changes between like cases by 0.30 eV (326%). The other methods' errors in the energies were 83% in rev-vdW-DF2, 78% in RPBE-D3, 101% in HSE06-D3 and 93% in ωB97M-V. All but one of those cases set a powder against the best site of a small patch of glass, which has deep hollows and strained Si. They leave out additions across a Si–O bond, by a rule made after the first results. On quartz, the one crystal, r²SCAN+rVV10's error was 5%. None of those adsorbates had Cl or Si. In 76 adsorptions of molecules on silicon and, less often, its oxide and nitride, mostly weak ones, the mean differences from our values corrected to CCSD(T) were 8% (0.05 eV) for r²SCAN+rVV10, 10% for rev-vdW-DF2, 12% for ωB97M-V, 15% for RPBE-D3 and 17% for HSE06-D3. In 70 random cases, two searches that were at least as thorough as this one differed by over 0.05 eV in five (by up to 1.2 eV, or about 50%), and in a sixth only one of them found a minimum with the molecule whole. So a lower structure is missed in a few per cent or more. In 25 cases, 1.3 to 2 times the area moved the energy by 0.02 eV on average (1%), and 0.19 at most. In 27 cases on nine crystalline faces, a slab half as thick again moved it by 0.01 eV on average (1%) and 0.08 at most, but on rutile TiO₂(110) the thickness moved it by up to 0.3 eV (12%).", "adsorption_energy_eV": {"r²SCAN+rVV10": -0.42, "rev-vdW-DF2": -0.35, "RPBE-D3": -0.36, "HSE06-D3": -0.49, "ωB97M-V": -0.45}, "agreement": "The 5 functionals agree on the sign. They span 0.14 eV, or 33% of r²SCAN+rVV10's value.", "in_r²SCAN+rVV10": {"geometry": {"about": "A bond here is a distance within 0.4 Å of the sum of two covalent radii, or 0.3 Å with H.", "binding": "No atom of it is within bonding distance of the surface, and it has no ordinary hydrogen bond.", "pair_that_comes_nearest_to_a_bond_ang": {"adsorbate Cl to surface O": 3.23}, "height_of_its_lowest_Cl_over_the_outermost_O_ang": 1.0, "its_most_changed_bonds_free_and_adsorbed_ang": {"Si–Cl": [[2.022, 2.025], [2.022, 2.024], [2.022, 2.023], [2.022, 2.022]]}, "largest_move_in_the_slab_but_for_H_ang": {"O": 0.03}, "shortest_distance_to_its_periodic_images_ang": 9.59}, "parts_of_the_energy_eV": {"straining_the_slab": 0.0, "straining_the_adsorbate": 0.0, "joining_the_two_in_those_shapes": -0.42}, "rVV10's_term_within_the_whole_eV": -0.27, "bader_charges_e": {"net_on_the_adsorbate's_atoms": 0.01}, "dipole_of_the_free_adsorbate_debye": 0.0, "shift_of_the_vacuum_level_on_adsorption_eV": 0.01, "vibrations": {"about": "Harmonic and unscaled. The slab is fixed. Modes against the surface are rough, and those under 100 cm⁻¹ aren't listed.", "free_per_cm": [614, 611, 611, 416, 218, 218, 218, 145, 145], "adsorbed_per_cm": [611, 608, 607, 415, 221, 219, 217, 150, 148], "change_of_zero_point_energy_on_adsorption_eV": 0.01}, "other_relaxed_structures": [{"binding": "No atom of it is within bonding distance of the surface. It accepts 1 hydrogen bond.", "energy_from_the_same_zero_eV": -0.4}], "structure": {"about": "In Å, from the slab's nearest atom, with z along the outward normal.", "cell_ang": [[12.857, 0.0, 0.0], [-2.052, 12.692, 0.0], [0.0, 0.0, 29.0]], "adsorbate": ["Si -1.62 -2.44 2.30", "Cl -3.14 -2.43 0.97", "Cl -1.50 -0.63 3.20", "Cl -1.96 -3.86 3.69", "Cl 0.14 -2.83 1.37"], "nearest_atoms_of_the_slab": ["H 0.00 0.00 0.00", "O 2.86 -3.11 -0.35", "O -5.20 -1.17 -1.36", "O -2.67 -0.99 -2.07", "O -1.47 -4.34 -1.37", "O -0.30 -1.99 -1.96", "O -0.90 0.06 -0.35", "O -4.07 -4.48 -1.79", "H -6.41 -3.75 0.15", "H 2.71 -0.57 0.16", "O -3.08 -6.05 -0.02", "O 1.06 -4.16 -2.03", "Si -0.41 -3.56 -2.30", "Si -2.74 -5.34 -1.45", "O -6.81 -2.89 -0.03", "Si -1.13 -0.61 -1.82"]}}, "orbital_levels_from_the_vacuum_eV": {"about": "A thin slab's edges differ from a thick crystal's, and may be those of either face. An empty level within 1.2 eV of the vacuum is left out.", "r²SCAN+rVV10": {"clean_slab_over_the_whole_zone": {"highest_filled": -8.31, "lowest_empty": -1.59}, "free_adsorbate": {"highest_filled": -8.47, "lowest_empty": -1.39}, "with_the_adsorbate_on_the_mesh": {"highest_filled": -8.31, "lowest_empty": -1.67, "shares_of_those_on_the_adsorbate": [0.06, 0.24]}}, "HSE06": {"clean_slab_over_the_whole_zone": {"highest_filled": -9.17, "lowest_empty": -1.4}, "free_adsorbate": {"highest_filled": -9.15, "lowest_empty": -1.26}, "with_the_adsorbate_on_the_mesh": {"highest_filled": -9.07, "lowest_empty": -1.5, "shares_of_those_on_the_adsorbate": [0.9, 0.27]}}}, "runs_below": "They are those on the slab with its adsorbate, and any that ran out of memory. The references' had like inputs, and are left out with their warnings. The first steps were stopped after six on purpose, which the DFT code can call a failure.", "run_times": ["relaxations with a learned potential, and not DFT, 2 runs (117 atoms): 2 to 22 s each on one shared H100.", "anneals by molecular dynamics, and relaxations with a learned potential, and not DFT (117 atoms): 48 s on one shared H100.", "search for poses with the learned potential PET-MAD-S 1.6.0 and D3 (117 atoms): 1,001 s on 16 vCPUs (Intel Xeon).", "r²SCAN+rVV10 first steps from several poses in the DFT code, 3 runs (117 atoms): 108 to 260 s each on 8 vCPUs (AMD EPYC).", "r²SCAN+rVV10 relaxation, 4 runs (117 atoms): 26 to 79 s each on 8 vCPUs (AMD EPYC).", "r²SCAN+rVV10 forces at displaced structures, for vibrations, in the DFT code (117 atoms): 686 s on 8 vCPUs (AMD EPYC).", "r²SCAN+rVV10 single point, 2 runs (117 atoms): 87 to 133 s each on 8 vCPUs (AMD EPYC).", "rev-vdW-DF2 and RPBE single points (117 atoms): 26 s on 8 vCPUs (AMD EPYC).", "HSE06 single point (117 atoms): 22 s on one H200.", "ωB97M-V single point (117 atoms): 23 s on one H200."]}